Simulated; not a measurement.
{"formula": "K2TlPu3O12", "space_group": "R-3m", "property": "Bader charges", "method": {"name": "r²SCAN+U (U = 1 eV on Pu), with Bader's analysis of the density", "program": "our DFT code", "known_error": "In our tests on over 100 crystals, our DFT code's and VASP's mean charges of an element differed by 0.01 e in the median, and by about 0.3 e at most, in perchlorates, where our DFT code's match a calculation with all the electrons."}, "notes": ["Sites are numbered by element in the order of the structure's list, and are given only where an element's atoms differ by 0.05 e or more.", "A Bader charge is not an oxidation state: in a salt it's usually smaller, and in an alloy it also counts how the atoms share the space.", "Our own script averages the atoms' charges, and gives any maximum of the density on a bond between two like atoms of a non-metal or metalloid to those atoms.", "The values leave out spin–orbit coupling.", "The remaining notes are on the crystal's structure and ground state.", "With spin–orbit coupling a gap in r²SCAN+U is usually too narrow, so it needn't be nearer the real one than the gap without.", "r²SCAN+U can choose the wrong magnetic order, or give one to a crystal that really has none."], "caution": "The crystal's structure or ground state is in some doubt; see the notes after the results.", "values": {"mean_charges_e": {"K": 0.92, "Tl": 0.83, "Pu": 2.8, "O": -0.92}, "charges_of_unlike_sites_e": {"O1": -1.01, "O2": -0.83}, "mean_basin_volumes_Å3": {"K": 23.1, "Tl": 25.8, "Pu": 13.1, "O": 16.3}}, "structure": {"cell": {"a": 7.891, "c": 17.361}, "sites": [["K", "6c", 0, 0, 0.3895], ["Tl", "3a", 0, 0, 0], ["Pu", "9d", 0.5, 0, 0.5], ["O", "18h", 0.13, 0.87, 0.1413], ["O", "18h", 0.1304, 0.8696, 0.7344]], "relaxed_in": "r²SCAN+U (U = 1 eV on Pu)", "starting_structure": "a calculated one from the Alexandria database"}, "ground_state": {"method": "r²SCAN+U", "program": "our DFT code", "energy_above_hull_meV_per_atom": 144, "magnetic_order": "ferrimagnetic", "kind_of_order_is_decided_in_this_method": false}, "notes_on_the_results": {"notes": ["The remaining notes are on the crystal's structure and ground state.", "The ground state's moments on plutonium are the spins alone, without the orbital moments that spin–orbit coupling brings. The real moments on plutonium, and their order, may be quite different, or they may vanish.", "The magnetic order is undecided, since the lowest states are too close to rank with confidence."]}, "run_times": {"this_property": ["Our DFT code, r²SCAN+U single point with Bader charges (18 atoms, 196 k-points, spin-polarised): 1.7 min on 16 vCPUs (Intel Xeon)."]}}